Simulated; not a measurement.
{"formula": "BaMgAsH", "space_group": "P3m1", "property": "elastic stiffness", "method": {"name": "r²SCAN, from the stresses under strains of about 1% with the atoms relaxed, at 0 K", "program": "dft", "known_error": "In our tests of r²SCAN on semiconductors and insulators without moments, the bulk modulus was typically 6% from the measured one (167 crystals), and the shear modulus 4%, mostly too high (57)."}, "notes": ["The constants are the independent ones, in Voigt's notation, with x along a and y in the plane of a and b.", "The first three moduli are a polycrystal's, as Hill's means of Reuss's and Voigt's bounds, and they give the sound speeds and the Debye temperature. The hydrostatic bulk modulus is a single crystal's, in the limit of zero pressure. The minimum conductivity is Cahill's estimate of what vibrations alone would carry in the same solid fully disordered, at high temperature, and isn't the crystal's.", "An elastically stable crystal can still have unstable vibrations.", "The remaining notes are on the crystal's structure and ground state.", "The gap in r²SCAN is typically 20 to 30% too narrow, by our tests."], "structure": {"cell": {"a": 4.506, "c": 5.12}, "sites": [["Ba", "1a", 0, 0, 0], ["Mg", "1b", "1/3", "2/3", 0.4634], ["As", "1c", "2/3", "1/3", 0.5456], ["H", "1b", "1/3", "2/3", 0.0884]], "relaxed_in": "r²SCAN", "starting_structure": "a calculated one from the Alexandria database"}, "values": {"bulk_modulus_GPa": 41.3, "shear_modulus_GPa": 28.7, "young_modulus_GPa": 69.9, "poisson_ratio": 0.22, "elastically_stable": true, "elastic_constants_GPa": {"C11": 100, "C12": 38.2, "C13": 21.5, "C33": 45.4, "C44": 34.0, "C14": -10.3}, "density_g_per_cm3": 4.38, "hydrostatic_bulk_modulus_GPa": 37.4, "bulk_modulus_bounds_GPa": [37.4, 45.3], "shear_modulus_bounds_GPa": [26.6, 30.7], "universal_anisotropy_index": 0.99, "bulk_over_shear_modulus": 1.44, "young_moduli_along_x_y_z_GPa": [75.6, 75.6, 38.7], "linear_compressibilities_along_x_y_z_per_TPa": [4.46, 4.46, 17.8], "longitudinal_sound_speed_km_per_s": 4.26, "transverse_sound_speed_km_per_s": 2.56, "mean_sound_speed_km_per_s": 2.83, "debye_temperature_K": 298, "minimum_lattice_thermal_conductivity_W_per_m_K": 0.65}, "ground_state": {"method": "r²SCAN", "program": "dft", "energy_above_hull_meV_per_atom": 0, "magnetic_order": "none"}, "run_times": {"this_property": ["r²SCAN relaxation in a fixed cell for the elastic constants, 4 runs (4 atoms, 243 k-points): from 18 s (3 steps) to 30 s (4 steps) on 4 vCPUs (Intel Xeon), summing to 94 s."]}}